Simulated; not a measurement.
{"material": "amorphous SiO₂/largely crystalline HfO₂ with an oxide layer of 50% Ba and 50% Rb", "family": "dipole layers between amorphous silica and largely crystalline hafnia", "design": {"dopant": "Ba", "codopant": "Rb", "share": 50}, "added_cations_1e14_per_cm2": {"Ba": 3.63, "Rb": 3.63}, "method": "Learned potentials made this structure. NEP89 quenched the two films, and PET-MAD relaxed them, and then, with every mass set to 25 u, melted the middle of the stack at 5000 K, held it at 3200 K for 4.5 ps, cooled it to 1400 K in 9 ps and then to 100 K, and relaxed it. r²SCAN at 500 eV (PAW, Γ point, dipole correction) then relaxed it for up to 12 steps, towards 0.12 eV/Å. Atoms tagged 0 stayed where the potentials put them, and those tagged 2 moved as one body. The undoped stacks' and crystalline oxides' values were calculated beforehand in the DFT code, with the same PAW files. A threshold shift is the vacuum step of a blank, which is the same stack with a layer of HfO₂, less this stack's.", "check_against_measurements": "This method missed its check: for six elements, differences between mean shifts were 0.32 V off, where 0.25 was allowed and predicting no change gives 0.44. That supports a large change's direction, and not its size. The other quantities are unchecked. No measured shift was compared for Ba. No measured shift was compared for Rb.", "limits": "There is no silicon channel, gate metal or fixed charge, and the layer was put at the interface by hand. The potentials have no explicit long-range electrostatics. PET-MAD's energies favour large dipoles more than r²SCAN's do, so it probably exaggerates differences between layers. The slab's free faces can set its gap. The melt's height is fixed by an assumed volume for each oxide, which the added thickness mostly repeats.", "note": "This is one small glass. Its step scatters from glass to glass by 0.6 to 1.2 V, depending on the layer, so only the mean of many is a prediction. A state's shares are as the DFT code divides it among the atoms, and another division would give other shares.", "zero_of_the_shifts": "The blank only adds HfO₂ to HfO₂, which should shift nothing, yet its vacuum step lies 0.26 ± 0.05 V from that of the stack with no layer, for an unknown cause. So the zero of these shifts is unsure by about that much, and those from the blank were mostly more negative than the measured ones.", "threshold_shift_of_all_cells_V": {"mean": -1.64, "standard_error": 0.106, "cells": 126, "mean_from_the_stack_with_no_layer": -1.378}, "r2SCAN": {"vacuum_step_hafnia_less_silica_eV": 0.051, "slab_gap_eV": 3.318, "highest_filled_state_shares": {"O": 0.93, "Si": 0.0, "Hf": 0.04, "Ba": 0.02, "Rb": 0.01}, "lowest_empty_state_shares": {"O": 0.66, "Si": 0.16, "Hf": 0.01, "Ba": 0.13, "Rb": 0.04}, "threshold_shift_V": -1.473, "largest_force_left_eV_per_angstrom": 0.253, "dopants": {"Ba": {"effective_coordination_number": 4.45, "oxygen_bond_angstrom": 2.629, "share_of_its_oxygens_on_Si": 0.72, "share_of_its_oxygens_on_Hf": 0.39}, "Rb": {"effective_coordination_number": 6.8, "oxygen_bond_angstrom": 2.961, "share_of_its_oxygens_on_Si": 0.59, "share_of_its_oxygens_on_Hf": 0.45}}, "Si_O_Si_bridges": 40, "oxygens_on_one_Si": 16, "O_O_bonds": 0}, "structure_from_the_learned_potentials": {"cell_angstrom": [10.5, 10.5, 30.0], "elements": "O O Si O O O O O O Si Si O Si Si Si O O O Si O O O Si O O O Si Si O O Si O O O Si O Si O O Si O O O O O Si O Si O Si Si O O Si Si Si O O O O O Si O O O O Si Si O O O O Hf Hf O Hf O O Hf O Hf O O Hf Hf O Hf O Hf O O O O O O Hf O O O O O Hf O Hf O O Hf Hf O O Hf O O O O O O O O O Hf O O O O Hf O O Hf Hf Hf O O Hf O Hf Hf O O O O O Hf O O Ba O Rb Rb O Ba Ba Ba Rb O Rb O O", "tags": "10000100011111010100010000011110100100011101110110011100100100010010101011121212111122212122221111112211112121212221212212112212111122222222112211111111111111", "positions_angstrom": [[5.294, 4.557, 10.355], [2.27, 1.735, 8.602], [4.449, 5.534, 6.405], [8.019, 7.15, 5.412], [8.524, 3.012, 6.637], [3.804, 6.907, 13.013], [5.318, 6.712, 5.664], [0.569, 9.319, 8.852], [6.514, 10.289, 7.902], [2.91, 0.782, 9.793], [2.549, 9.974, 12.323], [5.76, 8.702, 9.923], [3.446, 1.606, 14.378], [10.041, 0.949, 15.205], [6.81, 8.898, 8.72], [1.247, 0.568, 18.69], [5.598, 1.404, 6.039], [8.332, 9.06, 9.393], [6.651, 0.181, 6.304], [6.735, 7.722, 7.61], [9.37, 0.597, 8.056], [1.903, 0.326, 11.043], [8.494, 4.187, 7.749], [1.124, 5.967, 8.528], [9.398, 8.479, 7.103], [2.342, 7.92, 7.381], [1.857, 1.486, 7.014], [2.205, 7.126, 13.362], [4.214, 1.416, 10.606], [2.184, 7.215, 15.012], [9.258, 2.317, 17.652], [7.057, 4.287, 8.45], [7.947, 4.784, 11.455], [2.818, 5.676, 6.311], [5.484, 4.293, 8.794], [3.823, 6.59, 17.07], [4.62, 2.615, 6.537], [8.17, 0.663, 5.868], [8.886, 5.684, 7.333], [5.56, 9.129, 11.477], [9.698, 10.156, 14.313], [6.088, 7.857, 12.3], [1.88, 10.378, 6.783], [4.015, 9.458, 11.804], [3.85, 0.909, 15.81], [5.389, 6.668, 13.219], [4.791, 5.529, 8.0], [2.938, 7.768, 16.371], [6.289, 0.09, 11.727], [1.972, 9.331, 8.016], [1.638, 6.504, 7.061], [1.293, 6.036, 12.706], [2.537, 0.515, 13.524], [6.459, 4.347, 11.513], [9.27, 1.555, 6.733], [6.573, 7.714, 5.99], [1.786, 8.614, 12.706], [0.367, 1.914, 6.456], [4.869, 4.063, 5.805], [6.394, 2.685, 11.732], [4.868, 2.918, 8.139], [9.285, 6.987, 6.451], [3.149, 9.836, 9.008], [0.162, 3.058, 17.994], [9.59, 3.572, 8.777], [6.321, 9.27, 5.518], [5.327, 1.462, 11.833], [9.541, 9.507, 8.359], [6.666, 9.038, 16.381], [3.066, 2.214, 6.217], [5.708, 5.124, 12.756], [0.346, 6.641, 6.059], [6.631, 3.734, 18.135], [8.2, 10.435, 20.084], [8.116, 4.525, 19.441], [3.064, 0.671, 23.051], [9.955, 0.666, 20.926], [8.314, 9.763, 22.572], [4.949, 6.65, 19.851], [6.562, 7.358, 24.585], [8.28, 6.738, 19.742], [3.046, 0.671, 20.943], [1.802, 8.617, 17.168], [4.76, 10.29, 20.206], [10.063, 5.919, 23.062], [3.06, 4.545, 24.536], [8.317, 3.254, 24.158], [6.547, 6.22, 20.952], [4.815, 8.506, 24.156], [4.915, 4.705, 18.982], [1.315, 7.035, 22.77], [4.812, 1.79, 22.765], [4.814, 7.037, 22.767], [3.062, 9.795, 24.519], [6.478, 7.084, 18.513], [0.065, 4.89, 19.13], [3.971, 0.242, 18.334], [8.774, 8.658, 19.657], [5.995, 6.767, 14.666], [8.34, 3.454, 16.959], [10.062, 7.357, 24.585], [3.064, 5.918, 23.062], [6.551, 0.479, 21.058], [1.272, 1.702, 20.285], [4.809, 1.578, 13.362], [9.9, 6.032, 20.829], [6.563, 5.921, 23.059], [5.572, 0.084, 17.038], [10.068, 2.104, 24.578], [8.448, 1.824, 19.049], [8.314, 8.509, 24.157], [6.006, 2.103, 17.096], [8.319, 4.513, 22.579], [1.318, 1.789, 22.76], [1.309, 9.76, 22.572], [6.237, 3.014, 20.344], [6.566, 9.801, 24.528], [10.318, 3.25, 20.598], [4.819, 9.762, 22.573], [10.068, 4.547, 24.536], [4.341, 3.779, 20.666], [3.064, 2.101, 24.585], [9.435, 6.284, 18.208], [2.951, 3.078, 14.596], [4.809, 4.511, 22.579], [4.813, 3.254, 24.16], [9.55, 2.209, 14.279], [6.564, 4.548, 24.53], [5.779, 7.23, 16.596], [8.33, 3.178, 20.829], [2.293, 0.062, 17.117], [3.504, 5.668, 20.907], [8.312, 7.038, 22.768], [10.066, 0.67, 23.052], [6.564, 2.107, 24.581], [1.314, 8.504, 24.156], [6.564, 0.672, 23.053], [3.066, 7.355, 24.588], [10.063, 9.799, 24.527], [8.315, 1.789, 22.765], [6.203, 5.052, 16.717], [1.695, 5.502, 18.487], [1.316, 3.253, 24.158], [1.314, 4.509, 22.577], [2.733, 3.016, 19.841], [10.297, 5.189, 10.435], [4.227, 8.453, 20.017], [3.297, 6.787, 10.08], [9.424, 8.467, 16.563], [9.233, 1.003, 16.68], [9.27, 0.671, 12.175], [3.12, 3.974, 17.183], [6.968, 3.503, 14.789], [0.527, 4.437, 14.818], [4.171, 8.829, 16.192], [1.297, 8.216, 20.096], [6.432, 10.236, 18.813], [1.082, 0.924, 15.783]]}, "structure_after_r2SCAN": {"cell_angstrom": [10.5, 10.5, 30.0], "elements": "O O Si O O O O O O Si Si O Si Si Si O O O Si O O O Si O O O Si Si O O Si O O O Si O Si O O Si O O O O O Si O Si O Si Si O O Si Si Si O O O O O Si O O O O Si Si O O O O Hf Hf O Hf O O Hf O Hf O O Hf Hf O Hf O Hf O O O O O O Hf O O O O O Hf O Hf O O Hf Hf O O Hf O O O O O O O O O Hf O O O O Hf O O Hf Hf Hf O O Hf O Hf Hf O O O O O Hf O O Ba O Rb Rb O Ba Ba Ba Rb O Rb O O", "tags": "10000100011111010100010000011110100100011101110110011100100100010010101011121212111122212122221111112211112121212221212212112212111122222222112211111111111111", "positions_angstrom": [[5.276, 4.518, 10.351], [2.27, 1.735, 8.602], [4.449, 5.534, 6.405], [8.019, 7.15, 5.412], [8.524, 3.012, 6.637], [3.616, 6.848, 13.129], [5.318, 6.712, 5.664], [0.569, 9.319, 8.852], [6.514, 10.289, 7.902], [2.8, 0.752, 9.801], [2.264, 9.88, 12.232], [5.745, 8.749, 9.93], [2.873, 1.561, 14.3], [9.26, 1.158, 15.108], [6.81, 8.898, 8.72], [0.245, 0.422, 18.567], [5.598, 1.404, 6.039], [8.33, 9.044, 9.378], [6.651, 0.181, 6.304], [6.735, 7.722, 7.61], [9.37, 0.597, 8.056], [1.714, 0.242, 10.924], [8.494, 4.187, 7.749], [1.124, 5.967, 8.528], [9.398, 8.479, 7.103], [2.342, 7.92, 7.381], [1.857, 1.486, 7.014], [1.977, 7.002, 13.274], [4.013, 1.447, 10.661], [1.676, 6.972, 14.899], [8.31, 2.247, 17.638], [7.057, 4.287, 8.45], [7.883, 4.448, 11.484], [2.818, 5.676, 6.311], [5.484, 4.293, 8.794], [3.008, 6.724, 17.275], [4.62, 2.615, 6.537], [8.17, 0.663, 5.868], [8.886, 5.684, 7.333], [5.358, 9.145, 11.47], [9.038, 10.428, 14.107], [5.859, 7.872, 12.303], [1.88, 10.378, 6.783], [3.787, 9.419, 11.756], [3.06, 0.847, 15.747], [5.223, 6.697, 13.268], [4.791, 5.529, 8.0], [2.236, 7.748, 16.258], [6.019, 0.113, 11.808], [1.972, 9.331, 8.016], [1.638, 6.504, 7.061], [1.188, 5.916, 12.455], [2.068, 0.436, 13.405], [6.337, 4.274, 11.586], [9.27, 1.555, 6.733], [6.573, 7.714, 5.99], [1.573, 8.482, 12.612], [0.367, 1.914, 6.456], [4.869, 4.063, 5.805], [6.066, 2.664, 11.949], [4.868, 2.918, 8.139], [9.285, 6.987, 6.451], [3.149, 9.836, 9.008], [-0.763, 2.828, 18.174], [9.59, 3.572, 8.777], [6.321, 9.27, 5.518], [5.006, 1.433, 11.966], [9.541, 9.507, 8.359], [5.936, 9.082, 16.373], [3.066, 2.214, 6.217], [5.619, 5.204, 12.716], [0.346, 6.641, 6.059], [5.654, 3.723, 18.109], [7.11, 10.386, 20.052], [7.09, 4.519, 19.419], [1.951, 0.692, 22.906], [8.855, 0.734, 20.788], [7.2, 9.783, 22.427], [3.792, 6.649, 19.551], [5.449, 7.378, 24.44], [7.171, 6.737, 19.738], [1.948, 0.705, 20.782], [1.047, 8.689, 16.805], [3.656, 10.275, 20.118], [8.95, 5.939, 22.917], [1.946, 4.565, 24.391], [7.204, 3.274, 24.014], [5.363, 6.217, 20.788], [3.702, 8.526, 24.011], [3.863, 4.628, 18.815], [0.202, 7.055, 22.625], [3.699, 1.81, 22.62], [3.701, 7.057, 22.622], [1.948, 9.816, 24.374], [5.506, 7.132, 18.441], [-1.083, 4.926, 18.97], [3.016, 0.22, 18.183], [7.738, 8.631, 19.691], [5.867, 6.774, 14.7], [7.526, 3.526, 17.032], [8.949, 7.377, 24.44], [1.951, 5.938, 22.917], [5.437, 0.53, 20.934], [0.156, 1.761, 20.048], [4.364, 1.479, 13.44], [8.895, 6.054, 20.689], [5.45, 5.942, 22.914], [4.74, 0.072, 16.974], [8.954, 2.125, 24.434], [7.375, 1.756, 18.934], [7.201, 8.529, 24.012], [5.202, 2.06, 17.009], [7.206, 4.534, 22.434], [0.205, 1.809, 22.615], [0.196, 9.781, 22.427], [5.18, 3.02, 20.205], [5.453, 9.821, 24.383], [9.233, 3.313, 20.545], [3.706, 9.782, 22.428], [8.955, 4.567, 24.392], [3.283, 3.779, 20.529], [1.951, 2.122, 24.44], [8.26, 6.326, 18.123], [2.408, 3.056, 14.393], [3.696, 4.531, 22.435], [3.7, 3.274, 24.016], [8.759, 2.473, 14.269], [5.451, 4.568, 24.385], [5.054, 7.252, 16.514], [7.299, 3.1, 20.756], [1.358, 0.142, 17.012], [2.422, 5.671, 20.7], [7.199, 7.058, 22.623], [8.952, 0.69, 22.907], [5.45, 2.128, 24.436], [0.201, 8.525, 24.012], [5.45, 0.692, 22.909], [1.953, 7.375, 24.443], [8.95, 9.819, 24.382], [7.202, 1.809, 22.621], [5.236, 5.024, 16.646], [0.45, 5.49, 18.009], [0.203, 3.274, 24.013], [0.201, 4.53, 22.432], [1.676, 3.038, 19.666], [10.079, 5.403, 10.361], [3.115, 8.447, 19.902], [3.228, 6.664, 10.154], [8.626, 8.457, 16.314], [8.353, 1.053, 16.521], [8.705, 1.243, 12.053], [2.122, 3.997, 17.048], [6.228, 3.464, 14.864], [-0.09, 4.559, 14.492], [3.539, 8.642, 15.874], [0.195, 8.267, 19.982], [5.39, 10.116, 18.782], [0.292, 1.244, 15.699]]}, "run_times": ["melt and quench of 2 cells with the learned potential PET-MAD, 64 runs (158 atoms): 2,030 to 7,822 s each on 4 vCPUs (AMD EPYC, Intel Xeon).", "r²SCAN relaxation, 126 runs (158 atoms): 132 to 1,208 s each on 16 vCPUs (AMD EPYC, Intel Xeon).", "HSE06 single point, 4 runs (158 atoms): 403 to 913 s each on 16 vCPUs (AMD EPYC, Intel Xeon)."]}